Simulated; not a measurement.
{"material": "amorphous Zr₅₄Hf₃₈Lu₈ oxide", "nominal_atomic_percent": {"Hf": 12.84, "Lu": 2.7, "O": 66.22, "Zr": 18.24}, "how_its_cells_were_made": "The learned potential PET-MAD-S 1.6 cooled 6 melts of about 99 atoms (starting temperature 4300 to 4400 K) at 95 to 280 K/ps, with its pressure corrected to DFT's, to 45% of their starting temperature, and then to 300 K in a few ps. VASP, in r²SCAN+rVV10 without spin, then relaxed each glass's atoms and volume at 0 K. Springs kept the hot anions from pairing. So fast a quench leaves more disorder than a real glass has, and the composition may really crystallise or unmix.", "cell": "Number 2 of 6. One cell's values scatter about the glass's.", "atoms_in_the_cell": {"Hf": 12, "Lu": 4, "O": 66, "Zr": 18}, "structure": {"method": "A learned potential's quench, last relaxed in r²SCAN+rVV10 by our DFT code.", "cubic_cell_side_angstrom": 10.773, "positions_angstrom": {"Hf": [[4.29, 10.73, 6.18], [3.77, 2.06, 1.72], [10.3, 6.84, 9.65], [1.89, 5.22, 7.84], [8.6, 4.64, 1.21], [7.57, 8.34, 10.77], [1.75, 5.0, 1.6], [5.37, 7.59, 4.73], [4.89, 7.99, 8.1], [10.18, 9.63, 5.5], [8.47, 7.7, 3.32], [7.06, 0.5, 4.38]], "Lu": [[7.16, 4.43, 4.22], [1.51, 1.78, 4.05], [7.37, 1.43, 0.48], [6.2, 2.56, 7.32]], "O": [[5.61, 4.22, 8.4], [4.29, 8.44, 3.28], [0.04, 0.78, 5.2], [8.42, 6.29, 10.72], [8.55, 8.62, 6.63], [9.71, 7.31, 4.92], [6.34, 7.63, 1.69], [1.48, 0.53, 8.8], [3.64, 4.23, 1.08], [6.43, 10.05, 0.24], [9.0, 8.31, 1.44], [5.04, 0.12, 4.18], [8.56, 0.19, 5.77], [8.78, 2.62, 1.62], [6.44, 6.59, 7.27], [5.6, 3.68, 5.56], [3.34, 6.64, 7.99], [4.16, 1.2, 7.85], [9.0, 8.56, 9.37], [0.21, 2.75, 7.21], [7.86, 2.36, 4.43], [7.18, 6.61, 4.68], [3.32, 9.3, 7.27], [1.19, 6.4, 0.09], [1.82, 8.95, 2.0], [6.79, 4.66, 2.14], [5.63, 5.18, 10.65], [5.99, 1.73, 9.51], [1.74, 2.82, 1.85], [8.87, 5.81, 8.23], [8.7, 0.39, 8.6], [3.59, 2.6, 3.7], [6.24, 0.64, 6.36], [0.05, 3.32, 4.3], [8.29, 2.85, 7.28], [8.98, 5.66, 2.97], [1.3, 8.75, 4.87], [6.19, 7.43, 9.61], [2.63, 1.05, 5.83], [10.51, 2.1, 9.89], [5.8, 9.85, 8.5], [2.62, 3.87, 6.38], [2.83, 3.7, 8.89], [3.21, 6.72, 1.6], [0.58, 0.66, 2.44], [0.25, 4.89, 9.02], [6.91, 9.03, 3.89], [5.56, 2.51, 1.1], [8.08, 3.8, 10.04], [4.13, 0.04, 1.36], [3.44, 1.75, 10.45], [0.3, 9.47, 7.3], [9.6, 9.46, 3.53], [5.53, 8.84, 6.25], [2.21, 5.1, 3.64], [1.03, 6.02, 6.08], [3.81, 8.89, 9.91], [0.52, 8.93, 10.5], [9.0, 4.77, 5.53], [7.03, 0.45, 2.4], [0.91, 7.21, 8.33], [3.43, 7.16, 5.33], [4.97, 5.64, 3.76], [10.63, 4.32, 1.11], [0.63, 6.65, 2.82], [9.7, 0.17, 0.48]], "Zr": [[4.62, 0.14, 9.9], [5.19, 5.84, 1.68], [8.37, 6.61, 6.42], [10.67, 2.14, 1.12], [10.75, 5.42, 4.41], [3.79, 4.24, 4.82], [1.85, 8.07, 6.75], [9.66, 3.45, 8.71], [2.21, 1.98, 7.69], [10.51, 10.47, 9.23], [5.59, 9.72, 2.26], [4.61, 3.45, 10.02], [10.63, 9.66, 1.78], [2.37, 7.53, 3.55], [7.53, 10.11, 7.46], [6.95, 5.55, 9.11], [9.55, 2.35, 5.66], [2.32, 8.09, 0.26]]}}, "density": {"method": "The volume that VASP's r²SCAN+rVV10 gave after the learned potential's quench.", "known_error": "It was 4% from the measured density (root mean square) in 45 oxide glasses and dense films.", "g_per_cm3": 7.36}, "thermal_conductivity": {"method": "Calculated by the harmonic theory of Allen and Feldman, in r²SCAN+rVV10 without spin, by our plane-wave PAW DFT code. That relaxed the cell's atoms again at its volume, to 0.003 eV/Å, and found its force constants by perturbation theory, at 500 eV and Γ. They were interpolated to 4×4×4 wavevectors, with the long-ranged forces of the Born charges. A mode's diffusivity sums its couplings to the others by the heat flux, and we gave that sum's delta function a Gaussian's standard deviation of 1.1 meV, which is four spacings of the lower half of the modes. The modes have Bose–Einstein statistics, and the structure is frozen at every temperature. Anharmonicity, the long free paths of sound waves, any electrons' heat and a film's interfaces are left out.", "known_error": "It usually reads low, and it failed its check on films. For about 55 bulk oxide glasses at room temperature, it gave a median 0.8 of the measured value, and 0.65 to 1.1 for eight in ten. About a quarter of those were measured as diffusivities, which we multiplied by our own heat capacities. For 19 oxide and nitride films the median was 0.8 too, but that range was 0.5 to 1.6, and it predicted the changes between one laboratory's films no better than assuming none. In–Zn and In–Ga–Zn oxides read 0.45 to 0.75, and no oxide of Hf or Zr could be checked. Other temperatures are nearly unchecked, and the cold values can be much lower still, as Si₃N₄'s was at 100 K.", "at_300_k_w_per_m_k": 0.908, "along_x_y_and_z_at_300_k_w_per_m_k": [0.905, 0.884, 0.936], "by_temperature_w_per_m_k": {"100 K": 0.443, "150 K": 0.62, "200 K": 0.75, "250 K": 0.843, "300 K": 0.908, "400 K": 0.989, "500 K": 1.03, "600 K": 1.06}}, "dielectric_response": {"method": "Perturbation theory in r²SCAN+rVV10 by our DFT code, on a shifted 2×2×2 mesh, with the ions' part from the harmonic modes at Γ. One soft mode can dominate that part in a cell.", "known_error": "These weren't themselves checked against measurements. In 356 oxide cells both constants were a median 2% above those of a method in VASP, whose static constant erred by about 25% against measured oxides. That one was 1.6 to 1.8 times too high for five of nine films with much La or Zr, and only 0.4 to 0.6 of the four highest measured constants, those of Nb₂O₅, SrTa₂O₆, LaLuO₃ and a bismuth borate.", "electronic_dielectric_constant": 4.54, "static_dielectric_constant": 21.0, "mean_born_charges_e": {"Hf": 5.02, "Lu": 3.91, "O": -2.53, "Zr": 5.07}}, "notes_on_the_results": {"remarks": ["2 of the 6 melts showed Bragg peaks at first, and ended amorphous only when cooled again, faster."]}, "run_times": ["r²SCAN+rVV10 relaxation, perturbation theory with a field and Allen–Feldman sums in our DFT code (100 atoms): 774 s on 16 vCPUs (AMD EPYC)."]}